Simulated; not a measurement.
{"formula": "Cs2(NH3)H2", "space_group": "Cm", "property": "relaxed structure and formation energy", "method": {"name": "r²SCAN", "program": "dft", "known_error": "On compounds other than oxides and halides in our tests, it missed measured formation enthalpies by 0.06 eV per atom and volumes by 1.6% on average. Its competing phases and elements may have used any of our builds. Put on one zero, their energies agreed within 0.13 meV per atom in nine of ten, but about one magnetic run in fifty ended in another state."}, "notes": ["The hull is built from a list of measured and predicted phases of these elements, in the same method. Most of those were relaxed by a learned potential and then loosely by DFT, which in a few left the potential's cell as it was.", "The formation energy leaves out zero-point energy, which matters with so much hydrogen, and in our tests those of compounds rich in N–H bonds lay 0.06 to 0.19 eV per atom below their measured enthalpies.", "A label such as Cs1 counts that element's sites, in the structure's order.", "The formation energy is relative to bcc Cs, N₂ molecules and H₂ molecules.", "Our list of phases has no other structure of this formula, so none was compared.", "The gap in r²SCAN is typically 20 to 30% too narrow, by our tests."], "values": {"formation_energy_eV_per_atom": -0.286, "energy_above_hull_meV_per_atom": 34, "cohesive_energy_eV_per_atom": 2.52, "band_gap_eV": 3.29, "gap_is_direct": false, "least_direct_gap_eV": 3.41, "density_g_per_cm3": 2.84, "volume_Å3_per_atom": 20.8, "magnetic_order": "none", "dimensions_of_bonding": 3, "is_polar": true, "nearest_neighbours_Å": {"N–H": 1.02, "H–H": 1.88, "Cs–H": 3.05}, "neighbours": {"Cs1": "8 H at 3.07 to 3.24 Å and 2 N at 3.23 Å (N–Cs–N 88°)", "Cs2": "7 H at 3.05 to 3.24 Å and 1 N at 3.24 Å", "N": "3 H (1 at 1.02 and 2 at 1.03 Å) and 3 Cs (2 at 3.23 and 1 at 3.24 Å)", "H1": "2 H at 1.88 Å (97° apart) and 4 Cs (1 at 3.05, 1 at 3.14 and 2 at 3.15 Å)", "H2 and H4": "1 N at 1.02 to 1.03 Å", "H3": "1 H at 2.14 Å and 5 Cs (1 at 3.07, 2 at 3.19 and 2 at 3.24 Å)"}, "shortest_distances_of_other_pairs_Å": {"Cs–Cs": 3.97}, "lowest_mixture_of_other_formulas": [{"formula": "Cs3(NH3)4H3", "space_group": "I-43d", "share_of_atoms": 0.688, "formation_energy_eV_per_atom": -0.348, "structure_is_by_analogy": true}, {"formula": "CsH", "space_group": "Fm-3m", "share_of_atoms": 0.312, "formation_energy_eV_per_atom": -0.26, "structure_is_from": "the Materials Project"}], "energy_above_that_mixture_meV_per_atom": 34}, "structure": {"cell": {"a": 10.442, "b": 4.483, "c": 7.153, "beta": 96.34}, "sites": [["Cs", "2a", 0, 0, 0], ["Cs", "2a", 0.2964, 0, 0.3979], ["N", "2a", 0.555, 0, 0.6943], ["H", "2a", 0.0092, 0, 0.4407], ["H", "2a", 0.6345, 0, 0.7919], ["H", "2a", 0.7172, 0, 0.0789], ["H", "4b", 0.0562, 0.315, 0.6089]], "relaxed_in": "r²SCAN", "before_relaxation": {"source": "a calculated one from the Alexandria database", "space_group": "P1", "cell": {"a": 4.487, "b": 5.669, "c": 7.334, "alpha": 82.83, "beta": 89.93, "gamma": 67.37}, "sites": [["Cs", "1a", 0, 0, 0], ["Cs", "1a", 0.3045, 0.3973, 0.3909], ["N", "1a", 0.7478, 0.5147, 0.6951], ["H", "1a", 0.2882, 0.4309, 0.9542], ["H", "1a", 0.5591, 0.5206, 0.7793], ["H", "1a", 0.5864, 0.836, 0.3161], ["H", "1a", 0.6708, 0.6721, 0.5936], ["H", "1a", 0.9311, 0.5207, 0.7786]]}}, "notes_on_the_results": {"notes": ["DFT reaches this structure both by itself and after a learned potential has taken the relaxation's first steps. No distortion of lower symmetry was looked for, except any that an order of spins or orbitals brings, so the crystal may be unstable against one.", "The crystal's relaxation began in space group P1 with 8 atoms in the primitive cell, and ended within 0.03 Å of the higher symmetry of space group Cm.", "No moments survive from a start with parallel spins.", "The band gap is indirect, from the zone-boundary point k = (1, 0, −0.5) to a point near k = (0.01, 0.33, 0). The least direct gap lies at the zone-boundary point k = (1, 0, −0.5). Here k is in the reciprocal axes of the conventional cell."]}, "run_times": {"relaxation_and_ground_state": ["The learned potential PET-MAD, first guess at the structure, which DFT may not use (8 atoms): 17 s on 4 vCPUs (AMD EPYC).", "r²SCAN single point, 2 runs (8 atoms, 60 k-points, spin-polarised): 15 s each on 4 vCPUs (Intel Xeon).", "r²SCAN relaxation, 2 runs (8 atoms): 9 s (60 k-points, 8 steps) and 12 s (252 k-points, 2 steps) on 16 vCPUs (Intel Xeon).", "r²SCAN relaxation (8 atoms, 40 k-points, 4 steps): 10 s on 4 vCPUs (Intel Xeon).", "r²SCAN single point with band energies (8 atoms, 60 k-points, bands at 219 k-points): 7 s on 16 vCPUs (Intel Xeon).", "r²SCAN single point with band energies, 2 runs (8 atoms, 60 k-points): 10 s (bands at 38 k-points) and 10 s (bands at 15 k-points) on 4 vCPUs (Intel Xeon).", "Together these used 13 vCPU-minutes."]}}